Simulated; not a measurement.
{"material": "amorphous Si₇₈N₁₇O₅ at 2.291 g/cm³", "nominal_atomic_percent": {"N": 17.0, "O": 5.0, "Si": 78.0}, "how_its_cells_were_made": "Learned potentials (NEPs) cooled 6 melts of about 100 atoms (starting temperature 2900 to 3200 K) at 5 to 22 K/ps, at the stated density. Of several coolings of each, the amorphous one of lowest energy was annealed by the learned potential PET-MAD. The amorphous ones were 5 from NEP89 and 1 from the NEP fitted to PBEsol. VASP, in r²SCAN+rVV10 without spin, then relaxed each glass's atoms at 0 K. Springs hindered gas molecules from forming while it was hot. The density is an input. So fast a quench leaves far more dangling bonds than a real film has, and the composition may really crystallise or unmix.", "cells": 6, "density": {"method": "It's an input.", "g_per_cm3": 2.29}, "pressure": {"method": "The static pressure at that density, in r²SCAN+rVV10 by our DFT code.", "known_error": "It was within 1.5 GPa of VASP's in 19 films. It depends on the quench, and isn't a prediction of a deposited film's stress.", "gpa": -3.1}, "thermal_conductivity": {"method": "Calculated by the harmonic theory of Allen and Feldman, in r²SCAN+rVV10 without spin, by our plane-wave PAW DFT code. That relaxed each cell's atoms again at its volume, to 0.003 eV/Å, and found its force constants by perturbation theory, at 500 eV and the k-point (¼, ¼, ¼). They were interpolated to 4×4×4 wavevectors, with the long-ranged forces of the Born charges. Those forces are left out in cells 1, 3, 4, 5 and 6, where the filled and empty levels at that k-point, which may be a defect's, lie within 0.5 eV, and the levels there are smeared by 0.05 eV. A mode's diffusivity sums its couplings to the others by the heat flux, and we gave that sum's delta function a Gaussian's standard deviation of 1.1 to 1.2 meV, which is four spacings of the lower half of the modes. The modes have Bose–Einstein statistics, and the structure is frozen at every temperature. Anharmonicity, the long free paths of sound waves, any electrons' heat and a film's interfaces are left out.", "known_error": "It failed its check, and can read far too low. For 17 films of silicon nitride, silicon and carbon at room temperature, it gave a median 0.7 of the measured value, and 0.4 to 1.0 for eight in ten. It told them apart no better than one constant does. Hydrogenated silicon came out at a third of the measured value, and a bulk diamond-like carbon at under a tenth. Three carbon films read 0.8 to 1.5 at room temperature, and 0.4 to 0.9 at 100 K.", "numerical_tests": "In tests on ten networks' cells, more k-points moved the value at 300 K by 1% or less, and the Born charges' forces by up to 3%. Twice the atoms raised silicon's by 11%. VASP's force constants, with our own sum, agreed within about 1% in one cell.", "cautions": ["Some of these results are doubtful; see the notes after them."], "at_300_k_w_per_m_k": 0.736, "its_standard_error_over_the_cells": 0.01, "by_cell_at_300_k_w_per_m_k": {"1": 0.784, "2": 0.736, "3": 0.765, "4": 0.69, "5": 0.723, "6": 0.714}, "thermal_diffusivity_at_300_k_mm2_per_s": 0.437, "by_temperature_w_per_m_k": {"100 K": 0.417, "150 K": 0.565, "200 K": 0.651, "250 K": 0.703, "300 K": 0.736, "400 K": 0.772, "500 K": 0.791, "600 K": 0.801}, "notes_on_the_results": {"cautions": ["In every cell, halving or doubling the Gaussian changes the value at 100 K by 12 to 17%."]}}, "minimum_thermal_conductivity": {"method": "Cahill and Pohl's formula, for comparison, with the speeds of sound from Voigt's averages of VASP's r²SCAN+rVV10 elastic constants. For those a learned potential proposed how the ions follow a strain.", "known_error": "For 17 films, the value at 300 K was a median 0.75 of the measured one, and 0.55 to 1.5 for eight in ten. It told them apart no better than one constant does.", "longitudinal_and_transverse_speeds_km_per_s": [7.63, 4.6], "at_300_k_w_per_m_k": 1.1, "at_high_temperature_w_per_m_k": 1.4}, "thermodynamics": {"method": "Our harmonic sums over the same r²SCAN+rVV10 modes of our DFT code, at constant volume.", "known_error": "They weren't checked against measurements. They leave out anharmonicity, expansion, the glass transition and the configurational entropy.", "heat_capacity_j_per_g_k": {"100 K": 0.273, "150 K": 0.442, "200 K": 0.571, "250 K": 0.665, "300 K": 0.734, "400 K": 0.823, "500 K": 0.875, "600 K": 0.907}, "vibrational_entropy_at_300_k_j_per_k_and_mole_of_atoms": 17.6, "zero_point_energy_mev_per_atom": 73.1}, "vibrations": {"method": "Our sums over the same harmonic r²SCAN+rVV10 modes and Allen–Feldman diffusivities of our DFT code, with the cells pooled. A participation ratio is 1 where all atoms share a mode's energy equally.", "known_error": "They weren't checked against measurements. In four cells of various glasses, VASP's wavenumbers agreed within about 5 cm⁻¹ (root mean square). So small a cell describes the lowest band poorly, and overstates a localised mode's participation ratio.", "columns": ["per cent of the modes", "their mean diffusivity in mm²/s", "per cent of the conductivity at 300 K", "their mean participation ratio at Γ", "per cent of the infrared intensity at Γ, by the Born charges of cell 2"], "by_wavenumber_per_cm": {"0 to 100": [3.4, 1.646, 17.2, 0.34, 0.8], "100 to 200": [20.3, 0.62, 37.3, 0.48, 1.3], "200 to 300": [15.5, 0.543, 23.2, 0.49, 2.3], "300 to 400": [18.6, 0.329, 15.1, 0.45, 5.0], "400 to 500": [19.1, 0.149, 6.2, 0.33, 9.1], "500 to 600": [7.4, 0.055, 0.7, 0.15, 3.0], "600 to 700": [2.7, 0.021, 0.1, 0.09, 2.1], "700 to 800": [4.0, 0.025, 0.1, 0.07, 32.1], "800 to 900": [4.5, 0.03, 0.1, 0.06, 28.8], "900 to 1000": [3.0, 0.019, 0.0, 0.06, 8.4], "1000 to 1100": [1.2, 0.016, 0.0, 0.04, 7.1], "1100 to 1200": [0.2, 0.001, 0.0, 0.03, 0.0]}}, "run_times": ["r²SCAN+rVV10 relaxation, perturbation theory and Allen–Feldman sums in our DFT code, 5 runs (97 to 104 atoms): 587 to 1,736 s each on 16 vCPUs (AMD EPYC).", "r²SCAN+rVV10 relaxation, perturbation theory with a field and Allen–Feldman sums in our DFT code (97 atoms): 783 s on 16 vCPUs (AMD EPYC)."]}